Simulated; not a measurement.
{"formula": "CsCu2NbTe4", "space_group": "Pna2_1", "property": "band gap under pressure", "method": {"name": "r²SCAN+rVV10, from cells of slightly less and more volume with the shape and atoms relaxed, at 0 K", "program": "dft", "known_error": "In our tests of r²SCAN on nine mostly stiff crystals without moments, the gap's dE/d ln V was on average 1.0 eV from the measured one and its dE/dP 7 meV per GPa, though a soft crystal's error per GPa can be many times that."}, "notes": ["The slopes leave out spin–orbit coupling, which can change them.", "The remaining notes are on the crystal's structure and ground state.", "r²SCAN+rVV10 puts Cu's and Ag's filled d levels too high, so such a compound's gap is typically 0.6 to 1.1 eV too narrow, and can close."], "caution": "Some of these results are doubtful; see the notes after them.", "structure": {"cell": {"a": 8.206, "b": 20.646, "c": 5.987}, "sites": [["Cs", "4a", 0.2026, 0.0617, 0], ["Cu", "4a", 0.0391, 0.7528, 0.2455], ["Cu", "4a", 0.2049, 0.3526, 0.2534], ["Nb", "4a", 0.2039, 0.3532, 0.7534], ["Te", "4a", 0.0344, 0.8562, -0.0015], ["Te", "4a", 0.0553, 0.6505, -0.0026], ["Te", "4a", 0.1915, 0.4561, 0.0084], ["Te", "4a", 0.2107, 0.2487, 0.0112]], "relaxed_in": "r²SCAN+rVV10", "starting_structure": "a calculated one from the Materials Project"}, "values": {"gap_slope_with_pressure_meV_per_GPa": -55.1, "gap_slope_with_log_volume_eV": 1.08, "least_direct_gap_slope_with_log_volume_eV": 0.94, "hydrostatic_bulk_modulus_GPa": 19.6}, "ground_state": {"method": "r²SCAN+rVV10", "program": "dft", "energy_above_hull_meV_per_atom": 0, "band_gap_eV": 1.18, "band_gap_with_spin_orbit_eV": 1.12, "magnetic_order": "none"}, "notes_on_the_results": {"notes": ["With 2% less and more volume (steps of 0.02 in ln V), and the shape and atoms relaxed, the pressure changes by +0.43 and −0.35 GPa, which is a bulk modulus of 19.6 GPa. Each 1% of volume changes a by 0.28%, b by 0.55% and c by 0.17%.", "The r²SCAN+rVV10 gap changes by −22 meV when squeezed and by +22 meV when stretched, so dE/d ln V is 1.08 eV and dE/dP is −55.1 meV per GPa.", "The least direct gap changes by −19 meV when squeezed and by +18 meV when stretched, so its dE/d ln V is 0.94 eV and its dE/dP is −47.8 meV per GPa.", "A slope of under 1 eV in the volume is within the method's error, so even its sign is unsure."]}, "run_times": {"this_property": ["r²SCAN+rVV10 relaxation in a fixed cell, 8 runs (32 atoms, 40 k-points): from 43 s (1 step) to 5.6 min (6 steps) on 16 vCPUs (Intel Xeon), summing to 22 min.", "r²SCAN+rVV10 single point with band energies, 3 runs (32 atoms, 12 k-points): from 89 s (bands at 34 k-points) to 2.0 min (bands at 33 k-points) on 16 vCPUs (Intel Xeon), summing to 5.2 min.", "Together these used 7.3 vCPU-hours."]}}